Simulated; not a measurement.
{"property": "adsorption energy", "adsorbate": "GaMe3", "adsorbate_name": "trimethylgallium", "adsorbate_formula": "C3H9Ga", "surface": "bare tetragonal SrTiO₃(001), TiO₂-ended", "series": ["Adsorption of the compounds MMe3 on bare tetragonal SrTiO₃(001), TiO₂-ended, changing the central atom M", "Adsorption of GaMe3 on bare TiO₂ and SrTiO₃, changing the form and face"], "definition": "The energy of the slab with one adsorbate, less those of the relaxed clean slab and the free adsorbate, so that a negative one means binding. It has no zero-point, thermal or spin–orbit term.", "method": "Plane-wave PAW DFT, with a dipole correction and Gaussian smearing of 0.01 eV, extrapolated to none. r²SCAN+rVV10 relaxed the slabs at a cutoff of 570 eV with a shifted 2×2 mesh. rev-vdW-DF2, RPBE-D3, HSE06-D3 and ωB97M-V are self-consistent single points on those structures, at 510 eV (570 for ωB97M-V). D3 is the dftd3 library's, with zero damping for RPBE and Becke–Johnson damping for HSE06. The free adsorbate is in a box, at Γ, relaxed from a conformer that the learned potential OrbMol chose. The DFT code's cutoffs are the middle of a smooth edge, and its single points have its search for lower electronic states. The slab's runs have no spin, and that with the adsorbate was tested for a magnetic state.", "slab": "The slab was cut from the bulk crystal, with 5 planes, of which the lowest 2 are held. Its back is bare and relaxed. Its cell has 24 Ti, 64 O and 16 Sr, and one adsorbate on one side, which is 0.83 per nm².", "search": "The learned potential PET-MAD with D3 and another learned potential proposed poses from 240 starts and 48 further moves. DFT took a few steps in 7 trials, and went on to relax 4. The search was for the whole molecule, and didn't look for its reactions, whose products may lie much lower. Starts were put in contact, so a barrier may lie between the gas and a structure here.", "known_errors": "Against 25 measured energies of small molecules on bare MgO, TiO₂ and ZnO, r²SCAN+rVV10 passed our check. It missed them by 0.12 eV on average (20% of their mean), always binding too strongly, and changes between like cases by 0.08 eV (23%). The other methods' errors in the energies were 9% in rev-vdW-DF2, 17% in RPBE-D3, 24% in HSE06-D3 and 19% in ωB97M-V. None of those adsorbates had Ga, so this case counts as unchecked. In 76 adsorptions of molecules on silicon and, less often, its oxide and nitride, mostly weak ones, the mean differences from our values corrected to CCSD(T) were 8% (0.05 eV) for r²SCAN+rVV10, 10% for rev-vdW-DF2, 12% for ωB97M-V, 15% for RPBE-D3 and 17% for HSE06-D3. In 70 random cases, two searches that were at least as thorough as this one differed by over 0.05 eV in five (by up to 1.2 eV, or about 50%), and in a sixth only one of them found a minimum with the molecule whole. So a lower structure is missed in a few per cent or more. In 25 cases, 1.3 to 2 times the area moved the energy by 0.02 eV on average (1%), and 0.19 at most. In 27 cases on nine crystalline faces, a slab half as thick again moved it by 0.01 eV on average (1%) and 0.08 at most, but on rutile TiO₂(110) the thickness moved it by up to 0.3 eV (12%).", "notes": ["This slab is the plain cut of the crystal's low-temperature form, and leaves out any reconstruction of the real face.", "Relaxed again without the adsorbate, the slab ended 0.02 eV below its first form in r²SCAN+rVV10, and the energies count from that lower one."], "adsorption_energy_eV": {"r²SCAN+rVV10": -1.56, "rev-vdW-DF2": -1.17, "RPBE-D3": -1.2, "HSE06-D3": -1.71, "ωB97M-V": -1.55}, "agreement": "The 5 functionals agree on the sign. They span 0.54 eV, or 35% of r²SCAN+rVV10's value.", "log10_of_the_desorption_rate_per_s": {"about": "Only an estimate, which takes the binding energy for the barrier. Its prefactor of 1e16 per second is assumed, and could be off by two or three powers of ten. Each 0.1 eV of error in the energy is about another, and r²SCAN+rVV10 mostly binds too strongly, so the true rate is probably higher, and may lie outside the range. A reaction may come first.", "150 °C": {"r²SCAN+rVV10": -3, "range_over_the_functionals": [-4, 2]}, "300 °C": {"r²SCAN+rVV10": 2, "range_over_the_functionals": [1, 6]}}, "in_r²SCAN+rVV10": {"geometry": {"about": "A bond here is a distance within 0.4 Å of the sum of two covalent radii, or 0.3 Å with H.", "binding": "Its Ga is bonded to 1 O of the surface; 2 of its C are each bonded to 1 Ti of the surface.", "bonds_to_the_surface": {"adsorbate Ga (which had bonds to 3 C) to surface O (which had bonds to 2 Sr and 2 Ti)": {"ang": [1.98], "bond_index_ICOBI": [0.5]}, "adsorbate C (which had bonds to 1 Ga and 3 H) to surface Ti (which had bonds to 5 O)": {"ang": [2.58, 2.59], "bond_index_ICOBI": [0.16, 0.16]}}, "height_of_its_lowest_Ga_over_the_outermost_O_and_Ti_ang": 1.98, "its_most_changed_bonds_free_and_adsorbed_ang": {"Ga–C": [[1.96, 2.042], [1.96, 2.04], [1.96, 1.973]], "C–H": [[1.09, 1.101], [1.093, 1.101], [1.09, 1.096], [1.093, 1.089]]}, "angles_free_and_adsorbed_deg": {"at its bonded Ga": [[119.9, 120.0, 120.1], [109.3, 110.1, 110.9]]}, "largest_move_in_the_slab_but_for_H_ang": {"O": 0.24}, "shortest_distance_to_its_periodic_images_ang": 6.2}, "parts_of_the_energy_eV": {"straining_the_slab": 0.37, "straining_the_adsorbate": 0.76, "between_its_periodic_images_without_the_slab": 0.0, "joining_the_two_in_those_shapes": -2.69}, "rVV10's_term_within_the_whole_eV": -0.47, "bader_charges_e": {"net_on_the_adsorbate's_atoms": 0.0, "at_its_closest_bonds_before_and_after": {"adsorbate Ga (which had bonds to 3 C)": [1.31, 1.45], "surface O (which had bonds to 2 Sr and 2 Ti)": [-1.25, -1.34], "adsorbate C (which had bonds to 1 Ga and 3 H)": [-0.41, -0.49], "surface Ti (which had bonds to 5 O)": [2.29, 2.28]}}, "dipole_of_the_free_adsorbate_debye": 0.0, "shift_of_the_vacuum_level_on_adsorption_eV": 0.04, "structure": {"about": "In Å, from the slab's nearest atom, with z along the outward normal.", "cell_ang": [[11.005, 0.0, 0.0], [0.0, 11.005, 0.0], [0.0, 0.0, 29.0]], "adsorbate": ["Ga -0.38 0.38 1.90", "C -0.91 -1.50 2.50", "H -1.21 -1.25 3.52", "H -0.06 -2.19 2.55", "H -1.78 -2.06 2.13", "C -1.64 1.70 2.65", "H -1.37 2.74 2.41", "H -1.59 1.60 3.74", "H -2.68 1.55 2.36", "C 1.51 0.84 2.50", "H 1.28 1.17 3.52", "H 2.15 -0.04 2.56", "H 2.13 1.67 2.12"], "nearest_atoms_of_the_slab": ["O 0.00 0.00 0.00", "Ti -1.27 -1.64 -0.05", "Ti 1.60 1.23 -0.05", "O -2.66 -2.87 -0.07", "O 2.85 2.65 -0.07", "O 0.10 -2.83 -0.09", "O -2.65 2.66 -0.15", "O 2.82 -0.10 -0.11", "Ti -1.27 3.90 -0.14", "O 0.10 2.70 -0.05", "Ti -4.03 1.15 -0.14", "O -2.70 -0.10 -0.05", "Ti 4.26 -1.61 -0.14", "O -5.41 2.66 -0.03", "Ti 1.50 -4.36 -0.14", "O -2.66 5.41 -0.04", "O 2.85 -2.84 -0.03", "Ti 4.30 3.95 -0.15"]}}, "orbital_levels_from_the_vacuum_eV": {"about": "A thin slab's edges differ from a thick crystal's, and may be those of either face. An empty level within 1.2 eV of the vacuum is left out.", "r²SCAN+rVV10": {"free_adsorbate": {"highest_filled": -6.41}, "clean_slab_on_the_mesh": {"highest_filled": -5.65, "lowest_empty": -3.75}, "with_the_adsorbate_on_the_mesh": {"highest_filled": -5.69, "lowest_empty": -3.81, "shares_of_those_on_the_adsorbate": [0.0, 0.01]}}, "HSE06": {"free_adsorbate": {"highest_filled": -7.02}, "clean_slab_on_the_mesh": {"highest_filled": -6.32, "lowest_empty": -3.27}, "with_the_adsorbate_on_the_mesh": {"highest_filled": -6.39, "lowest_empty": -3.35, "shares_of_those_on_the_adsorbate": [0.0, 0.01]}}}, "runs_below": "They are those on the slab with its adsorbate, and any that ran out of memory. The references' had like inputs, and are left out with their warnings. The first steps were stopped after six on purpose, which the DFT code can call a failure.", "run_times": ["relaxations with a learned potential, and not DFT (117 atoms): 38 s on one shared H100.", "search for poses with the learned potential PET-MAD-S 1.6.0 and D3 (117 atoms): 1,396 s on 16 vCPUs (AMD EPYC).", "r²SCAN+rVV10 first steps from several poses in the DFT code, 2 runs (117 atoms): 884 to 928 s each on 8 vCPUs (AMD EPYC, Intel Xeon).", "r²SCAN+rVV10 relaxation, 4 runs (117 atoms): 404 to 1,083 s each on 8 vCPUs (AMD EPYC, Intel Xeon).", "r²SCAN+rVV10 single point, 2 runs (117 atoms): 428 to 437 s each on 16 vCPUs (AMD EPYC, Intel Xeon).", "rev-vdW-DF2 and RPBE single points (117 atoms): 230 s on 8 vCPUs (Intel Xeon).", "HSE06 single point (117 atoms): 1,103 s on 16 vCPUs (Intel Xeon).", "ωB97M-V single point (117 atoms): 3,711 s on 16 vCPUs (AMD EPYC).", "run in the DFT code that needed more memory, 2 runs: 454 to 649 s each on 8 vCPUs (AMD EPYC)."]}